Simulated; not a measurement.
{"formula": "CuScO2", "space_group": "P6_3/mmc", "property": "lattice thermal conductivity", "of": {"temperature_K": 600}, "method": {"name": "the phonons' Boltzmann equation with three-phonon, four-phonon and isotope scattering, and wave-like tunnelling between branches, on forces from r²SCAN", "program": "The DFT code, phono3py 4.13 and FourPhonon 1.3, with our own scripts for the force constants", "known_error": "In our test of r²SCAN near 300 K on 44 crystals that are bonded in three dimensions, it lay typically 13% above single crystals' measured values and 50% above polycrystals', and one in ten was off by a factor of 2."}, "notes": ["The crystal is taken as perfectly ordered, and any mixing of its elements on one kind of site, as in a solid solution, would usually lower the conductivity, and greatly if their masses differ widely.", "The conductivity is a mean over directions, for the perfect lattice as it is at 0 K, whether or not that survives to this temperature.", "The force constants were fitted to the forces in 78 randomly displaced supercells, with Born charges found by perturbation theory with r²SCAN.", "The strongest bonds set the cubic forces' share, which says little of a loosely held atom.", "The carriers' medians are weighted by the heat that each mode carries, and that of the free path needn't be the product of the other two. These medians follow whichever modes still carry the heat, so more scattering can raise them.", "Branches are counted from the lowest at each wavevector.", "The phonons' mesh has 1,445 wavevectors, and a listed mode's share of the heat is that of all its equivalent wavevectors together. The modes nearest Γ also stand for the longer waves that the mesh misses, so their shares, and those of the lowest frequencies, depend on the mesh. The four-phonon rates are sampled at random, so the lifetime and share of a mode that is scattered mostly that way can be far off.", "Tunnelling between branches is in the conductivity, and is left out of the shares of the heat and of the medians. Tunnelling isn't calculated again for any figure in grains, with one isotope or without four-phonon scattering.", "The grains' walls are taken to scatter every phonon.", "Wavevectors q are in the reciprocal axes of the conventional cell.", "The remaining notes are on the crystal's structure and ground state.", "r²SCAN binds monovalent Cu in oxides too weakly against divalent Cu and the metal, by about 0.1 eV for each Cu atom in our test against measurement. So it makes Cu₂O unstable against CuO and Cu, though the real one is stable.", "r²SCAN puts Cu's and Ag's filled d levels too high, so such a compound's gap is typically 0.8 to 1.5 eV too narrow, and can close."], "values": {"conductivity_W_per_m_K": 11, "conductivity_by_axis_W_per_m_K": {"a": 8.9, "b": 8.9, "c": 14}, "isotopically_pure_conductivity_W_per_m_K": 11, "conductivity_in_100_nm_grains_W_per_m_K": 7.2, "lattice_thermal_diffusivity_mm2_per_s": 3.5, "isochoric_heat_capacity_MJ_per_m3_K": 3.04, "heat_carriers": {"median_free_path_nm": 31, "median_speed_km_per_s": 4.1, "median_lifetime_ps": 10, "percent_of_heat_capacity_that_carries_half_the_heat": 1.2}, "frequency_below_which_heat_is_carried_cm-1": {"50%": 71, "90%": 266}, "percent_of_heat_by_frequency_cm-1": {"0 to 50": 24, "50 to 100": 39, "100 to 150": 11, "150 to 200": 10, "200 to 250": 5, "250 to 300": 3, "300 to 350": 4, "over 350": 5}, "percent_of_heat_by_branch": {"1": 22, "2": 14, "3": 9, "4": 12, "5": 13, "6": 5, "7 to 24": 25}, "modes_that_carry_the_most_heat": [{"branch": 4, "at": "q = (1/17, 0, 1/5)", "equivalent_wavevectors": 12, "frequency_cm-1": 63, "speed_km_per_s": 7.4, "lifetime_ps": 22, "percent_of_heat": 6.0}, {"branch": 5, "at": "q = (0, 0, 1/5)", "equivalent_wavevectors": 2, "frequency_cm-1": 54, "speed_km_per_s": 9.2, "lifetime_ps": 50, "percent_of_heat": 3.8}, {"branch": 2, "at": "q = (1/17, 0, 1/5)", "equivalent_wavevectors": 12, "frequency_cm-1": 40, "speed_km_per_s": 4.1, "lifetime_ps": 43, "percent_of_heat": 3.7}, {"branch": 1, "at": "q = (1/17, 1/17, 1/5)", "equivalent_wavevectors": 12, "frequency_cm-1": 50, "speed_km_per_s": 5.0, "lifetime_ps": 30, "percent_of_heat": 3.1}, {"branch": 3, "at": "q = (1/17, 0, 0)", "equivalent_wavevectors": 6, "frequency_cm-1": 47, "speed_km_per_s": 5.9, "lifetime_ps": 27, "percent_of_heat": 2.9}, {"branch": 1, "at": "q = (1/17, 0, 1/5)", "equivalent_wavevectors": 12, "frequency_cm-1": 32, "speed_km_per_s": 3.7, "lifetime_ps": 39, "percent_of_heat": 2.7}, {"branch": 1, "at": "q = (2/17, 0, 1/5)", "equivalent_wavevectors": 12, "frequency_cm-1": 52, "speed_km_per_s": 5.0, "lifetime_ps": 27, "percent_of_heat": 2.6}, {"branch": 1, "at": "q = (1/17, 0, 0)", "equivalent_wavevectors": 6, "frequency_cm-1": 14, "speed_km_per_s": 2.1, "lifetime_ps": 160, "percent_of_heat": 2.2}], "heat_capacity_weighted_anharmonic_linewidth_percent_of_frequency": 3.5, "that_linewidth_without_four_phonon_scattering_percent": 2.3, "cubic_forces_at_classical_thermal_displacements_percent_of_harmonic": 26, "four_phonon_percent_of_heat_carrying_phonons_scattering": 21, "tunnelling_percent_of_conductivity": 3}, "structure": {"cell": {"a": 3.216, "c": 11.351}, "sites": [["Cu", "2c", "1/3", "2/3", 0.25], ["Sc", "2a", 0, 0, 0], ["O", "4f", "1/3", "2/3", 0.0895]], "relaxed_in": "r²SCAN", "starting_structure": "a measured one from the Crystallography Open Database"}, "ground_state": {"method": "r²SCAN", "program": "dft", "energy_above_hull_meV_per_atom": 12, "magnetic_order": "none"}, "notes_on_the_results": {"notes": ["The conductivity would be 32% higher without four-phonon scattering, and 1% lower in the relaxation-time approximation.", "Our own correction for the longest sound waves, which phono3py's mesh samples poorly, gives 10% of the conductivity.", "A separate calculation of its harmonic spectrum, by frozen waves, found no imaginary mode at its own wavevectors."]}, "run_times": {"this_property": ["Drawing of randomly displaced supercells: 1 s on 4 vCPUs (AMD EPYC).", "r²SCAN single point, 82 runs: from 8 s (24 atoms, 8 k-points) to 28 s (40 atoms, 12 k-points) on 4 vCPUs (AMD EPYC), summing to 21 min.", "r²SCAN DFPT permittivity and Born charges with their ground state (8 atoms, 243 k-points, 243-point k-mesh for the density and further k-points of its own for the field's response): 7 s on 16 vCPUs (AMD EPYC).", "phono3py and FourPhonon, phonon Boltzmann transport with three-phonon scattering and randomly sampled four-phonon processes, after a fit of force constants to given forces (8 atoms, 1,445 three-phonon q-points): 2.5 min on 16 vCPUs (AMD EPYC).", "Together these used 2.1 vCPU-hours."]}}